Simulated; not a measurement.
{"formula": "Ba2CeTcO6", "space_group": "Fm-3m", "property": "altermagnetism and spin splitting", "method": {"name": "r²SCAN", "program": "dft", "known_error": "Its classing of a given order agreed with a second analysis for all 137 antiferromagnets in our tests, so it is as sure as the calculated order and structure."}, "notes": ["These values belong to the calculated collinear order, which may well not be the real one, and another order would have others.", "The remaining notes are on the crystal's structure and ground state.", "r²SCAN can choose the wrong magnetic order, or give one to a crystal that really has none."], "caution": "The crystal's structure or ground state is in some doubt; see the notes after the results.", "structure": {"cell": {"a": 8.473}, "sites": [["Ba", "8c", 0.25, 0.25, 0.25], ["Ce", "4a", 0, 0, 0], ["Tc", "4b", 0.5, 0.5, 0.5], ["O", "24e", 0.2628, 0, 0]], "relaxed_in": "r²SCAN", "starting_structure": "a calculated one from the Alexandria database"}, "values": {"is_altermagnet": false, "largest_spin_moment_within_a_sphere_μB": 1.62}, "ground_state": {"method": "r²SCAN", "program": "dft", "energy_above_hull_meV_per_atom": 0, "magnetic_order": "antiferromagnetic"}, "notes_on_the_results": {"notes": ["In the calculated order, spins are opposed in 2/3 of the Tc–Tc pairs at 5.99 Å and in none at 8.47 Å. The real crystal's pattern can be another.", "It isn't an altermagnet, since a translation takes one spin's atoms to the other's, which makes the two spins' bands the same at every k-point. None of the orders that were searched is one.", "The remaining notes are on the crystal's structure and ground state.", "Without a U, the gap in r²SCAN of a compound with moments on an open d shell can be several times too narrow."]}}